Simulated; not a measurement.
{"formula": "Ca5Zn2Sn", "space_group": "I4/mcm", "property": "relaxed structure and formation energy", "method": {"name": "r²SCAN", "program": "dft", "known_error": "On alloys and other crystals with few anions or none in our tests, it missed measured formation enthalpies by 0.05 eV per atom and volumes by 1.5% on average. Its competing phases and elements may have used any of our builds. Put on one zero, their energies agreed within 0.13 meV per atom in nine of ten, but about one magnetic run in fifty ended in another state."}, "notes": ["A learned potential took the relaxation's first steps, and DFT finished it. No distortion of lower symmetry was looked for, except any that an order of spins or orbitals brings, so the crystal may be unstable against one.", "The values with spin–orbit coupling rest on a further run, with no atom moved and the spins started along c. All the others leave it out.", "The hull is built from a list of measured and predicted phases of these elements, in the same method. Most of those were relaxed by a learned potential and then loosely by DFT, which in a few left the potential's cell as it was.", "The states at the Fermi level are averaged over about 0.1 eV.", "A label such as Ca1 counts that element's sites, in the structure's order.", "The formation energy is relative to fcc Ca, hcp Zn and grey Sn.", "Our list of phases has no other structure of this formula, so none was compared.", "r²SCAN puts grey tin, the reference for Sn, about 0.1 eV per atom too far below white tin, the metal (against the real difference in Mehl et al., arXiv:2010.07168). So a metal's formation energy can be about 0.1 eV too high for each Sn atom, as our fit to measured intermetallics also finds, with a wide scatter. That changes its energy above the hull only where elemental Sn is a competing phase."], "caution": "Some of these results are doubtful; see the notes after them.", "values": {"formation_energy_eV_per_atom": -0.406, "energy_above_hull_meV_per_atom": 8, "cohesive_energy_eV_per_atom": 2.48, "band_gap_eV": 0.0, "states_at_fermi_level_per_eV_per_atom": 0.72, "unenhanced_sommerfeld_coefficient_mJ_per_K2_per_mol_of_atoms": 1.69, "density_g_per_cm3": 3.12, "volume_Å3_per_atom": 29.89, "magnetic_order": "ferromagnetic", "kind_of_order_is_decided_in_this_method": false, "net_moment_μB_per_formula_unit": 0.39, "formation_energy_with_spin_orbit_eV_per_atom": -0.407, "band_gap_with_spin_orbit_eV": 0.0, "states_at_fermi_level_with_spin_orbit_per_eV_per_atom": 0.71, "dimensions_of_bonding": 3, "is_polar": false, "nearest_neighbours_Å": {"Zn–Zn": 2.47, "Ca–Zn": 3.19, "Ca–Sn": 3.35}, "neighbours": {"Ca1": "4 Zn at 3.23 Å, 8 Ca at 3.64 Å and 2 Sn at 3.78 Å", "Ca2": "3 Zn (2 at 3.19 and 1 at 3.22 Å), 2 Sn at 3.35 Å and 4 Ca (1 at 3.63, 2 at 3.64 and 1 at 3.99 Å)", "Zn": "1 Zn at 2.47 Å and 8 Ca (4 at 3.19, 2 at 3.22 and 2 at 3.23 Å)", "Sn": "10 Ca (8 at 3.35 and 2 at 3.78 Å)"}, "lowest_mixture_of_other_formulas": [{"formula": "Ca5Zn3", "space_group": "I4/mcm", "share_of_atoms": 0.5, "formation_energy_eV_per_atom": -0.191, "structure_is_from": "the Materials Project"}, {"formula": "Ca2Sn", "space_group": "Pnma", "share_of_atoms": 0.375, "formation_energy_eV_per_atom": -0.766, "structure_is_from": "the Materials Project"}, {"formula": "CaZn", "space_group": "Pnma", "share_of_atoms": 0.125, "formation_energy_eV_per_atom": -0.252, "structure_is_by_analogy": true}], "energy_above_that_mixture_meV_per_atom": 8}, "structure": {"cell": {"a": 7.957, "c": 15.106}, "sites": [["Ca", "4c", 0, 0, 0], ["Ca", "16l", 0.1773, 0.6773, 0.1428], ["Zn", "8h", 0.3902, 0.8902, 0], ["Sn", "4a", 0, 0, 0.25]], "relaxed_in": "r²SCAN", "before_relaxation": {"source": "a calculated one from the Alexandria database", "space_group": "I4/mcm", "cell": {"a": 7.969, "c": 15.217}, "sites": [["Ca", "4c", 0, 0, 0], ["Ca", "16l", 0.1761, 0.6761, 0.1434], ["Zn", "8h", 0.3875, 0.8875, 0], ["Sn", "4a", 0, 0, 0.25]]}}, "notes_on_the_results": {"notes": ["The relaxed crystal is itself among the listed phases, one from Alexandria.", "The magnetic order is undecided, since the lowest states are too close to rank with confidence. DFT often gives a metal weak moments that the real one lacks, so this one's may not be real."]}, "run_times": {"relaxation_and_ground_state": ["The learned potential PET-MAD, first guess at the structure, which DFT may not use (16 atoms): 14 s on 4 vCPUs (AMD EPYC).", "r²SCAN single point, 7 runs (16 atoms): from 13 s (75 k-points, light settings) to 31 s (75 k-points, spin-polarised, light settings) on 4 vCPUs (AMD EPYC), summing to 3.0 min.", "r²SCAN single point, 6 runs (spin-polarised): from 14 s (16 atoms, 128 k-points, light settings) to 31 s (16 atoms, 75 k-points, light settings) on 16 vCPUs (AMD EPYC), summing to 2.4 min.", "r²SCAN relaxation, 2 runs (16 atoms, 75 k-points, 5 steps): 14 s and 25 s (spin-polarised) on 16 vCPUs (AMD EPYC).", "r²SCAN single point with band energies (16 atoms, 200 k-points, bands at 61 k-points, spin-polarised): 40 s on 16 vCPUs (AMD EPYC).", "r²SCAN single point with density of states (16 atoms, 75 k-points, 600-point k-mesh for the density of states, spin-polarised): 28 s on 16 vCPUs (AMD EPYC).", "r²SCAN+SOC single point with density of states (16 atoms, 75 k-points, 600-point k-mesh for the density of states): 90 s on 16 vCPUs (AMD EPYC).", "Together these used 1.7 vCPU-hours."]}}